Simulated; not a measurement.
{"formula": "BaCuIn2Ge", "space_group": "I4mm", "property": "electric field gradients and quadrupole couplings", "method": {"name": "r²SCAN", "program": "dft", "known_error": "In our tests on 74 crystals, 83 quadrupole couplings of various elements lay typically 10% from the measured ones, and within 25% four times in five, though small ones can be far off."}, "notes": ["The gradients are for atoms at rest. Vzz is the tensor's principal value of largest size. A coupling is the size of eQVzz/h, for the isotope's tabulated quadrupole moment Q (Stone, IAEA, INDC(NDS)-0833, 2021).", "Spin–orbit coupling is left out, which can move the gradients at and beside In. In our tests it moved some heavy elements' by next to nothing, and Bi's in Bi₂Se₃ by over half."], "caution": "Some of these results are doubtful; see the notes after them.", "values": {"sites": {"Ba": {"Vzz_1e21_V_per_m2": 5.91, "asymmetry": 0.0, "isotope": "137Ba", "quadrupole_coupling_size_MHz": 33.7, "highest_NQR_line_MHz": 16.9}, "Cu": {"Vzz_1e21_V_per_m2": -1.7, "asymmetry": 0.0, "Vzz_axis": "along c (towards a neighbouring Ge)", "isotope": "63Cu", "quadrupole_coupling_size_MHz": 9.04, "highest_NQR_line_MHz": 4.52}, "In": {"Vzz_1e21_V_per_m2": 9.64, "asymmetry": 0.62, "isotope": "115In", "quadrupole_coupling_size_MHz": 180, "highest_NQR_line_MHz": 29.0}, "Ge": {"Vzz_1e21_V_per_m2": -2.63, "asymmetry": 0.0, "isotope": "73Ge", "quadrupole_coupling_size_MHz": 12.5, "highest_NQR_line_MHz": 2.08}}}, "structure": {"cell": {"a": 4.602, "c": 11.516}, "sites": [["Ba", "2a", 0, 0, 0], ["Cu", "2a", 0, 0, 0.3775], ["In", "4b", 0, 0.5, 0.2528], ["Ge", "2a", 0, 0, 0.5925]], "relaxed_in": "r²SCAN", "starting_structure": "a guess, made by putting other elements into another crystal's structure, and relaxing or resizing it with learned potentials"}, "ground_state": {"method": "r²SCAN", "program": "dft", "energy_above_hull_meV_per_atom": 7, "magnetic_order": "none"}, "notes_on_the_results": {"notes": ["By Löwdin's projections, Cu's d orbitals hold 9.74 electrons, and dxy + dx²−y² − (dxz + dyz)/2 − dz² is +0.01, with z along the axis of Vzz. These counts move charge from anions to cations, so they compare only between sites with like neighbours, and to about 0.03 electron. A positive imbalance makes Vzz more positive, but uneven p orbitals, which aren't counted, often outweigh it.", "At Ba, In and Ge, a coarser mesh of k-points may change the gradient by up to a quarter, or by 0.04 × 10²¹ V/m² where it is small."]}, "run_times": {"this_property": ["r²SCAN single point with electric field gradients (5 atoms, 3,888 k-points): 20 s on 16 vCPUs (AMD EPYC).", "r²SCAN single point with electric field gradients (5 atoms, 1,600 k-points): 32 s on 4 vCPUs (AMD EPYC).", "r²SCAN single point (5 atoms, 864 k-points): 36 s on 4 vCPUs (AMD EPYC).", "Together these used 9.9 vCPU-minutes."]}}